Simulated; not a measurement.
{"formula": "BaBi5", "space_group": "Immm", "property": "relaxed structure and formation energy", "method": {"name": "r²SCAN+rVV10", "program": "dft"}, "notes": ["The values with spin–orbit coupling rest on a further run, with no atom moved. All the others leave it out.", "The hull is built from a list of measured and predicted phases of these elements, in the same method. Most of those were relaxed by a learned potential and then loosely by DFT, which in a few left the potential's cell as it was.", "Without spin–orbit coupling, which lowers free atoms of Tl, Pb, Bi and Po, the cohesive energy is too high.", "The states at the Fermi level are averaged over about 0.1 eV.", "A label such as Bi1 counts that element's sites, in the structure's order.", "The formation energy is relative to bcc Ba and rhombohedral Bi."], "caution": "Some of these results are doubtful; see the notes after them.", "structure": {"cell": {"a": 5.062, "b": 7.119, "c": 11.428}, "sites": [["Ba", "2a", 0, 0, 0], ["Bi", "2d", 0.5, 0, 0.5], ["Bi", "8l", 0, 0.2143, 0.3348]], "relaxed_in": "r²SCAN+rVV10", "before_relaxation": {"source": "a calculated one from the Alexandria database", "space_group": "Immm", "cell": {"a": 5.134, "b": 7.296, "c": 11.408}, "sites": [["Ba", "2a", 0, 0, 0], ["Bi", "2d", 0.5, 0, 0.5], ["Bi", "8l", 0, 0.2134, 0.3351]]}}, "values": {"formation_energy_eV_per_atom": -0.35, "energy_above_hull_meV_per_atom": 58, "cohesive_energy_eV_per_atom": 2.84, "band_gap_eV": 0.0, "states_at_fermi_level_per_eV_per_atom": 0.55, "unenhanced_sommerfeld_coefficient_mJ_per_K2_per_mol_of_atoms": 1.3, "density_g_per_cm3": 9.54, "volume_Å3_per_atom": 34.31, "magnetic_order": "none", "formation_energy_with_spin_orbit_eV_per_atom": -0.357, "band_gap_with_spin_orbit_eV": 0.0, "states_at_fermi_level_with_spin_orbit_per_eV_per_atom": 0.54, "dimensions_of_bonding": 3, "is_polar": false, "nearest_neighbours_Å": {"Bi–Bi": 3.05, "Ba–Bi": 3.56}, "neighbours": {"Ba": "14 Bi (2 at 3.56, 8 at 3.76 and 4 at 4.12 Å)", "Bi1": "8 Bi at 3.51 Å and 2 Ba at 3.56 Å", "Bi2": "6 Bi at 3.05 to 3.78 Å and 3 Ba (2 at 3.76 and 1 at 4.12 Å) [1 more Bi at 4.07 Å]"}, "lowest_mixture_of_other_formulas": [{"formula": "BaBi2", "space_group": "P2_1/m", "share_of_atoms": 0.5, "formation_energy_eV_per_atom": -0.817, "structure_is_by_analogy": true}, {"formula": "Bi", "share_of_atoms": 0.5}], "energy_above_that_mixture_meV_per_atom": 58}, "notes_on_the_results": {"notes": ["DFT reaches this structure both by itself and after a learned potential has taken the relaxation's first steps. No distortion of lower symmetry was looked for, except any that an order of spins or orbitals brings, so the crystal may be unstable against one.", "Learned potentials relaxed some other structures of this formula and put them higher, and DFT didn't calculate them, so one may still be lower.", "No moments survive from a start with parallel spins."], "on_the_method": {"known_error": "On compounds with a large volume per atom in our tests, it missed measured formation enthalpies by 0.06 eV per atom and volumes by 1.7% on average. Its competing phases and elements may have used any of our builds. Put on one zero, their energies agreed within 0.13 meV per atom in nine of ten, but about one magnetic run in fifty ended in another state."}}, "run_times": {"relaxation_and_ground_state": ["The learned potential PET-MAD, first guess at the structure, which DFT may not use (6 atoms): 14 s on 4 vCPUs (Intel Xeon).", "r²SCAN+rVV10 single point, 5 runs (6 atoms): from 6 s (147 k-points, light settings) to 13 s (147 k-points, spin-polarised, light settings) on 4 vCPUs (AMD EPYC), summing to 53 s.", "r²SCAN+rVV10 relaxation, 3 runs (6 atoms): from 7 s (192 k-points, 2 steps) to 15 s (480 k-points, 7 steps) on 16 vCPUs (AMD EPYC), summing to 36 s.", "r²SCAN+rVV10 relaxation (6 atoms, 72 k-points, 6 steps): 11 s on 4 vCPUs (AMD EPYC).", "r²SCAN+rVV10 single point with band energies (6 atoms, 240 k-points, bands at 193 k-points): 13 s on 16 vCPUs (AMD EPYC).", "r²SCAN+rVV10 single point with density of states (6 atoms, 135 k-points, 1,080-point k-mesh for the density of states): 9 s on 16 vCPUs (AMD EPYC).", "r²SCAN+rVV10+SOC single point with density of states (6 atoms, 135 k-points, 1,080-point k-mesh for the density of states): 20 s on 16 vCPUs (AMD EPYC).", "Together these used 26 vCPU-minutes."]}}